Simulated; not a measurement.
{"formula": "Mg4Pd2GeSi", "space_group": "P-6m2", "property": "plasma frequency and Fermi velocity", "method": {"name": "r²SCAN", "program": "The DFT code and BoltzTraP2 26.3.1", "known_error": "In our tests on 28 metals, its plasma frequencies missed the measured ones by 13% in the median and were mostly too high, most of all in the magnets Fe and FeSn, at 1.7 and 2.6 times the measured."}, "notes": ["BoltzTraP2 interpolated the bands from 135 irreducible k-points. The sums over the Fermi surface are at 300 K, without spin–orbit coupling. The plasma frequency is Drude's, unscreened. All electrons are taken to have one mean free path λ, which isn't calculated. Correlations that make electrons heavier are left out."], "values": {"plasma_frequency_eV": 4.74, "rms_fermi_velocity_1e5_m_per_s": 7.21, "resistivity_times_mean_free_path_1e-16_ohm_m2": 18.0, "lowest_plasma_frequency_eV": 2.74, "highest_plasma_frequency_eV": 5.47, "resistivity_times_mean_free_path_along_best_axis_1e-16_ohm_m2": 14.2, "resistivity_times_mean_free_path_along_worst_axis_1e-16_ohm_m2": 38.9}, "structure": {"cell": {"a": 4.336, "c": 8.583}, "sites": [["Mg", "2g", 0, 0, 0.3366], ["Mg", "2h", "1/3", "2/3", 0.1664], ["Pd", "1a", 0, 0, 0], ["Pd", "1d", "1/3", "2/3", 0.5], ["Ge", "1e", "2/3", "1/3", 0], ["Si", "1f", "2/3", "1/3", 0.5]], "relaxed_in": "r²SCAN", "starting_structure": "a calculated one from the Open Quantum Materials Database"}, "ground_state": {"method": "r²SCAN", "program": "dft", "energy_above_hull_meV_per_atom": 100, "magnetic_order": "none"}, "notes_on_the_results": {"notes": ["The plasma frequency is 5.47 eV in the ab plane and 2.74 along c, with a root mean square of 4.74. On their own k-mesh, these sums have 0.29 states per eV and atom at the Fermi level.", "The resistivity times λ is 14.2 × 10⁻¹⁶ Ω m² in the ab plane and 38.9 along c, with a harmonic mean of 18.0."]}, "run_times": {"this_property": ["r²SCAN single point with band energies, 2 runs (8 atoms, 405 k-points): 18 s (bands at 64 k-points) and 25 s (bands at 135 k-points) on 4 vCPUs (AMD EPYC).", "r²SCAN single point with band energies (8 atoms, 405 k-points, bands at 320 k-points): 15 s on 16 vCPUs (AMD EPYC).", "BoltzTraP2, band interpolation and Boltzmann transport, 2 runs (8 atoms, 6 bands): 12 s (135 irreducible k-points) and 13 s (64 irreducible k-points) on 4 vCPUs (AMD EPYC).", "Together these used 8.5 vCPU-minutes."]}}